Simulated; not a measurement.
{"formula": "CaAg4In2", "space_group": "R-3m", "property": "Bader charges", "method": {"name": "r²SCAN, with Bader's analysis of the density", "program": "our DFT code", "known_error": "In our tests on over 100 crystals, our DFT code's and VASP's mean charges of an element differed by 0.01 e in the median, and by about 0.3 e at most, in perchlorates, where our DFT code's match a calculation with all the electrons."}, "notes": ["Sites are numbered by element in the order of the structure's list, and are given only where an element's atoms differ by 0.05 e or more.", "A Bader charge is not an oxidation state: in a salt it's usually smaller, and in an alloy it also counts how the atoms share the space.", "Our own script averages the atoms' charges, and gives any maximum of the density on a bond between two like atoms of a non-metal or metalloid to those atoms.", "Electrons between the atoms, as in an electride, count as an atom's unless the density has a maximum there."], "values": {"mean_charges_e": {"Ca": 1.39, "Ag": -0.28, "In": -0.13}, "charges_of_unlike_sites_e": {"Ag1": -0.23, "Ag2": -0.33}, "mean_basin_volumes_Å3": {"Ca": 15.4, "Ag": 20.9, "In": 27.0}}, "structure": {"cell": {"a": 4.735, "c": 23.67}, "sites": [["Ca", "3a", 0, 0, 0], ["Ag", "6c", 0, 0, 0.1371], ["Ag", "6c", 0, 0, 0.4365], ["In", "6c", 0, 0, 0.2568]], "relaxed_in": "r²SCAN", "starting_structure": "a calculated one from the Alexandria database"}, "ground_state": {"method": "r²SCAN", "program": "our DFT code", "energy_above_hull_meV_per_atom": 93, "magnetic_order": "none"}, "run_times": {"this_property": ["Our DFT code, r²SCAN single point with Bader charges (7 atoms, 784 k-points): 17 s on 4 vCPUs (AMD EPYC)."]}}